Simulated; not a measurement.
{"series": "on α-cristobalite SiO₂(101) with 4.9 single silanols per nm²: first Hf(NEt₂)₄ binds at O–H and loses NEt₂ as HNEt₂; and in this step the radical R takes a hydrogen from the grafted group's NEt₂", "what_changes": "the radical R", "about": "These values are gathered from the members' own records, and the series may have further members that aren't given here. A pair of members is compared in the methods that have both. The methods disagree on it if two put it in opposite orders, each by more than any stated margin, and it's otherwise too close to tell if one is within that margin. Signs are counted likewise. A percentage is null where the mean size is within the margin. Agreement between methods doesn't show that they're right.", "quantities": [{"quantity": "the reaction energy, in eV", "methods_and_checks": ["Plane-wave PAW DFT on slabs in the DFT code, with no zero-point terms. A learned potential proposed the structures, r²SCAN+rVV10 converged them, and any other method is a single point on those. This sort of step hasn't been checked against measurements. Where 17 of our saddles' energies from the gas were set against experiments, mostly for small molecules on silicon and metals, r²SCAN+rVV10 was off by 0.38 eV on average (70% of their mean size), and too low in 16. On the same structures the error was 0.30 eV (55%) in rev-vdW-DF2, 0.28 eV (51%) in RPBE. RPBE has no dispersion term, so can put a state that dispersion binds, as it does a large adsorbed molecule, far too high. The methods' agreement is therefore also counted without it."], "members": [{"member": "H", "note": "Its radical was aimed by rule, with no wider search.", "r²SCAN+rVV10": -0.79, "HSE06-D3(BJ)": -0.61, "rev-vdW-DF2": -0.89, "RPBE": -0.83, "ωB97M-V": -0.61}, {"member": "O", "r²SCAN+rVV10": -0.81, "HSE06-D3(BJ)": -0.64, "rev-vdW-DF2": -0.85, "RPBE": -0.88, "ωB97M-V": -0.52}], "agreement": {"margin": 0.03, "all methods but RPBE": {"on_each_member's_sign": {"agree": 2, "disagree": 0}, "on_each_pair's_order": {"agree": 0, "disagree": 0, "too_close_to_tell": 1}}, "all methods": {"on_each_member's_sign": {"agree": 2, "disagree": 0}, "on_each_pair's_order": {"agree": 0, "disagree": 1}}, "HSE06-D3(BJ) against r²SCAN+rVV10": {"on_each_member's_sign": {"agree": 2, "disagree": 0}, "on_each_pair's_order": {"agree": 0, "disagree": 0, "too_close_to_tell": 1}, "mean_difference": 0.175, "mean_absolute_difference_as_percent_of_the_mean_size": 21.9, "mean_absolute_difference_in_changes_between_members_as_percent_of_their_mean_size": null}, "rev-vdW-DF2 against r²SCAN+rVV10": {"on_each_member's_sign": {"agree": 2, "disagree": 0}, "on_each_pair's_order": {"agree": 0, "disagree": 0, "too_close_to_tell": 1}, "mean_difference": -0.07, "mean_absolute_difference_as_percent_of_the_mean_size": 8.7, "mean_absolute_difference_in_changes_between_members_as_percent_of_their_mean_size": null}, "ωB97M-V against r²SCAN+rVV10": {"on_each_member's_sign": {"agree": 2, "disagree": 0}, "on_each_pair's_order": {"agree": 0, "disagree": 0, "too_close_to_tell": 1}, "mean_difference": 0.235, "mean_absolute_difference_as_percent_of_the_mean_size": 29.4, "mean_absolute_difference_in_changes_between_members_as_percent_of_their_mean_size": null}, "RPBE against r²SCAN+rVV10": {"on_each_member's_sign": {"agree": 2, "disagree": 0}, "on_each_pair's_order": {"agree": 0, "disagree": 0, "too_close_to_tell": 1}, "mean_difference": -0.055, "mean_absolute_difference_as_percent_of_the_mean_size": 6.9, "mean_absolute_difference_in_changes_between_members_as_percent_of_their_mean_size": null}}}]}